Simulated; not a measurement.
{"formula": "YMnCoB2", "space_group": "I-4m2", "property": "plasma frequency and Fermi velocity", "method": {"name": "r²SCAN", "program": "The DFT code and BoltzTraP2 26.3.1", "known_error": "In our tests on 28 metals, its plasma frequencies missed the measured ones by 13% in the median and were mostly too high, most of all in the magnets Fe and FeSn, at 1.7 and 2.6 times the measured."}, "notes": ["BoltzTraP2 interpolated the bands from 338 irreducible k-points. The sums over the Fermi surface are at 300 K, without spin–orbit coupling. The plasma frequency is Drude's, unscreened. All electrons are taken to have one mean free path λ, which isn't calculated. Correlations that make electrons heavier are left out.", "These are the figures of the magnetic order that is given, and can change much with that order.", "The remaining notes are on the crystal's structure and ground state.", "r²SCAN puts the magnetic metals Cr, Fe and Co too low in energy beside many of their compounds, so one that has been made can seem unstable, most of all where that element is among its competing phases.", "r²SCAN can give a metal moments that are too large, or that the real one lacks, and can choose the wrong order."], "structure": {"cell": {"a": 3.535, "c": 9.718}, "sites": [["Y", "2a", 0, 0, 0], ["Mn", "2c", 0, 0.5, 0.25], ["Co", "2d", 0, 0.5, 0.75], ["B", "4e", 0, 0, 0.3578]], "relaxed_in": "r²SCAN", "starting_structure": "a calculated one from the Alexandria database"}, "values": {"plasma_frequency_eV": 3.96, "rms_fermi_velocity_1e5_m_per_s": 4.59, "resistivity_times_mean_free_path_1e-16_ohm_m2": 15.2, "spin_polarisation_of_current_percent": 36}, "ground_state": {"method": "r²SCAN", "program": "dft", "energy_above_hull_meV_per_atom": 61, "magnetic_order": "ferromagnetic"}, "notes_on_the_results": {"notes": ["The resistivity times λ is 13.8 × 10⁻¹⁶ Ω m² in the ab plane and 18.9 along c, with a harmonic mean of 15.2.", "The mean plasma frequency is 3.27 eV for the majority spin and 2.24 eV for the minority spin, which add in squares. In these sums the two spins have 0.15 and 0.20 states per eV and atom, with root-mean-square velocities of 5.78 and 3.43 × 10⁵ m/s. With one relaxation time, the current's spin polarisation is 36%, in favour of the majority spin."]}, "run_times": {"this_property": ["r²SCAN single point with band energies (5 atoms, 1,568 k-points, bands at 117 k-points, spin-polarised): 26 s on 4 vCPUs (AMD EPYC).", "r²SCAN single point with band energies, 2 runs (5 atoms, 1,568 k-points, spin-polarised): 8 s (bands at 338 k-points) and 13 s (bands at 320 k-points) on 16 vCPUs (AMD EPYC).", "BoltzTraP2, band interpolation and Boltzmann transport, 2 runs (5 atoms, 6 bands): 8 s (338 irreducible k-points) and 9 s (117 irreducible k-points) on 4 vCPUs (AMD EPYC).", "Together these used 8.5 vCPU-minutes."]}}